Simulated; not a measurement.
{"material": "amorphous Nb₀.₈Pr₀.₂O₂.₃ on GaN", "family": "amorphous insulators on GaN and silicon carbide", "design": {"channel": "GaN", "host": "Nb", "guest": "Pr", "share": 0.2, "nitrogen": 0}, "what": "one periodic stack of amorphous Nb₀.₈Pr₀.₂O₂.₃ and GaN(0001), with two interfaces", "formula": "Ga120Nb24Pr6H18N120O78", "method": "Quenched from the melt with the learned potential PET-MAD, and partly relaxed in r²SCAN (our DFT code) with the channel's inner planes held. The barriers use this stack's line-up, HSE06 edges for the channel, and dielectric-dependent PBE0 edges for the vibrating glass. The channel is two mirrored halves, whose backs are capped with hydrogen and face each other across a gap.", "check_against_measurements": {"summary": "Barriers for holes were compared with 18 photoemission values from three groups, mostly of simple oxides on GaN. A change of insulator within one group's values was 0.63 eV off, against 1.03 eV for predicting no change, but among the metal oxides alone it was hardly better than predicting no change. Barriers for electrons failed the same check (1.6 eV off, no better than no change), and oxynitrides, the interface's own dipole and the other properties are unchecked.", "properties": {"barrier for holes": {"bar": "missed, with an error in a change of 0.63 eV, where 0.5 was allowed and predicting no change gives 1.03", "least_change_taken_as_resolved": "0.65 eV"}}, "failed": {"barrier for electrons": "an error in a change of 1.63 eV, against a bar of 0.50 and 1.60 for predicting no change"}}, "known_limit": "Against 12 measured cases on GaN and SiC, ten of this method's conduction edges were within about 0.8 eV, as often high as low. MgO's was about 3 eV too low, and that of an oxide of Al and Ti 1.5 eV too high. So a change in the barrier for electrons between insulators was no better than predicting none. Where our DFT code holds a lanthanide's 4f shell in the core, it uses pslibrary's PAW files with an added f projector. That projector was set by agreement with VASP, so a repeat in VASP isn't wholly independent.", "caveats": ["The learned potential treated Pr as La. DFT has Pr with its 4f shell in the core, so the edges leave out any 4f levels.", "By our own rule, a cell is partly crystallised if its cations' strongest Bragg peak is over half a perfect crystal's. Glassy ones have 0.15 to 0.4 of it, and some lie between.", "The hybrid's gaps of these glasses can miss those of real films by about 2 eV either way. Silica's is 9.9 eV against a measured 8.9 (Afanas'ev and Stesmans, 2000), and MgO's barriers on GaN are 2.3 eV for holes and 0.1 for electrons, against a measured 1.2 and 2.8 (Supardan and colleagues, 2019)."], "quench_ps": 13.8, "partly_crystallised": false, "strongest_bragg_peak_of_the_cations": 0.3, "barriers_ev": {"electrons": 1.582, "holes": 0.624}, "r2scan_gap_at_one_k_point_ev": 1.952, "largest_force_left_ev_angstrom": 0.105, "structure_from_learned_potential": {"lattice_angstrom": [[9.567, 5.524, 0.0], [-9.567, 5.524, 0.0], [0.0, 0.0, 48.343]], "sites_fractional": [["Ga", 0.9948, 0.4998, 0.574], ["Ga", 0.1626, 0.8383, 0.5816], ["Ga", 0.995, 0.9979, 0.5815], ["Ga", 0.1623, 0.3346, 0.581], ["Ga", 0.3344, 0.6686, 0.5737], ["Ga", 0.3301, 0.1686, 0.581], ["Ga", 0.499, 0.4995, 0.5805], ["Ga", 0.6659, 0.8328, 0.5805], ["Ga", 0.495, 0.0031, 0.5821], ["Ga", 0.6626, 0.3338, 0.5822], ["Ga", 0.8301, 0.6715, 0.5812], ["Ga", 0.8238, 0.1611, 0.5812], ["N", 0.1652, 0.6687, 0.5682], ["N", 0.3266, 0.001, 0.5674], ["N", 0.1608, 0.1676, 0.5679], ["N", 0.3306, 0.4997, 0.5667], ["N", 0.4991, 0.8366, 0.5672], ["N", 0.4974, 0.3331, 0.5671], ["N", 0.6621, 0.6649, 0.5669], ["N", 0.8312, 0.0002, 0.5667], ["N", 0.6632, 0.1688, 0.5672], ["N", 0.8303, 0.5033, 0.5674], ["N", 0.9969, 0.8335, 0.5666], ["N", 0.9946, 0.3318, 0.568], ["Ga", 0.1665, 0.6687, 0.5255], ["Ga", 0.3329, 0.0007, 0.5272], ["Ga", 0.1656, 0.1655, 0.5273], ["Ga", 0.3335, 0.4982, 0.5259], ["Ga", 0.5027, 0.8365, 0.5262], ["Ga", 0.4995, 0.3326, 0.527], ["Ga", 0.6661, 0.6665, 0.5268], ["Ga", 0.8337, 0.0, 0.5269], ["Ga", 0.6663, 0.1674, 0.5273], ["Ga", 0.8302, 0.5002, 0.5264], ["Ga", 0.9992, 0.8337, 0.5269], ["Ga", 0.999, 0.3307, 0.5264], ["N", 0.0, 0.5, 0.5134], ["N", 0.1667, 0.8333, 0.5134], ["N", 0.0, 0.0, 0.5134], ["N", 0.1667, 0.3333, 0.5134], ["N", 0.3333, 0.6667, 0.5134], ["N", 0.3333, 0.1667, 0.5134], ["N", 0.5, 0.5, 0.5134], ["N", 0.6667, 0.8333, 0.5134], ["N", 0.5, 0.0, 0.5134], ["N", 0.6667, 0.3333, 0.5134], ["N", 0.8333, 0.6667, 0.5134], ["N", 0.8333, 0.1667, 0.5134], ["Ga", 0.0, 0.5, 0.4729], ["Ga", 0.1667, 0.8333, 0.4729], ["Ga", 0.0, 0.0, 0.4729], ["Ga", 0.1667, 0.3333, 0.4729], ["Ga", 0.3333, 0.6667, 0.4729], ["Ga", 0.3333, 0.1667, 0.4729], ["Ga", 0.5, 0.5, 0.4729], ["Ga", 0.6667, 0.8333, 0.4729], ["Ga", 0.5, 0.0, 0.4729], ["Ga", 0.6667, 0.3333, 0.4729], ["Ga", 0.8333, 0.6667, 0.4729], ["Ga", 0.8333, 0.1667, 0.4729], ["N", 0.1667, 0.6667, 0.4597], ["N", 0.3333, 1.0, 0.4597], ["N", 0.1667, 0.1667, 0.4597], ["N", 0.3333, 0.5, 0.4597], ["N", 0.5, 0.8333, 0.4597], ["N", 0.5, 0.3333, 0.4597], ["N", 0.6667, 0.6667, 0.4597], ["N", 0.8333, 1.0, 0.4597], ["N", 0.6667, 0.1667, 0.4597], ["N", 0.8333, 0.5, 0.4597], ["N", 0.0, 0.8333, 0.4597], ["N", 1.0, 0.3333, 0.4597], ["Ga", 0.1667, 0.6667, 0.4192], ["Ga", 0.3333, 1.0, 0.4192], ["Ga", 0.1667, 0.1667, 0.4192], ["Ga", 0.3333, 0.5, 0.4192], ["Ga", 0.5, 0.8333, 0.4192], ["Ga", 0.5, 0.3333, 0.4192], ["Ga", 0.6667, 0.6667, 0.4192], ["Ga", 0.8333, 1.0, 0.4192], ["Ga", 0.6667, 0.1667, 0.4192], ["Ga", 0.8333, 0.5, 0.4192], ["Ga", 0.0, 0.8333, 0.4192], ["Ga", 1.0, 0.3333, 0.4192], ["N", 0.0, 0.5, 0.406], ["N", 0.1667, 0.8333, 0.406], ["N", 0.0, 0.0, 0.406], ["N", 0.1667, 0.3333, 0.406], ["N", 0.3333, 0.6667, 0.406], ["N", 0.3333, 0.1667, 0.406], ["N", 0.5, 0.5, 0.406], ["N", 0.6667, 0.8333, 0.406], ["N", 0.5, 0.0, 0.406], ["N", 0.6667, 0.3333, 0.406], ["N", 0.8333, 0.6667, 0.406], ["N", 0.8333, 0.1667, 0.406], ["Ga", 0.0, 0.5, 0.3655], ["Ga", 0.1667, 0.8333, 0.3655], ["Ga", 0.0, 0.0, 0.3655], ["Ga", 0.1667, 0.3333, 0.3655], ["Ga", 0.3333, 0.6667, 0.3655], ["Ga", 0.3333, 0.1667, 0.3655], ["Ga", 0.5, 0.5, 0.3655], ["Ga", 0.6667, 0.8333, 0.3655], ["Ga", 0.5, 0.0, 0.3655], ["Ga", 0.6667, 0.3333, 0.3655], ["Ga", 0.8333, 0.6667, 0.3655], ["Ga", 0.8333, 0.1667, 0.3655], ["N", 0.1667, 0.6667, 0.3523], ["N", 0.3333, 1.0, 0.3523], ["N", 0.1667, 0.1667, 0.3523], ["N", 0.3333, 0.5, 0.3523], ["N", 0.5, 0.8333, 0.3523], ["N", 0.5, 0.3333, 0.3523], ["N", 0.6667, 0.6667, 0.3523], ["N", 0.8333, 1.0, 0.3523], ["N", 0.6667, 0.1667, 0.3523], ["N", 0.8333, 0.5, 0.3523], ["N", 0.0, 0.8333, 0.3523], ["N", 1.0, 0.3333, 0.3523], ["H", 0.3333, 1.0, 0.3312], ["H", 0.1667, 0.1667, 0.3312], ["H", 0.3333, 0.5, 0.3312], ["H", 0.5, 0.8333, 0.3312], ["H", 0.6667, 0.6667, 0.3312], ["H", 0.6667, 0.1667, 0.3312], ["H", 0.8333, 0.5, 0.3312], ["H", 0.0, 0.8333, 0.3312], ["H", 1.0, 0.3333, 0.3312], ["Ga", 0.0012, 0.5048, 0.9999], ["Ga", 0.1685, 0.8371, 0.9998], ["Ga", 0.0049, 0.0026, 0.9986], ["Ga", 0.1686, 0.3366, 0.9976], ["Ga", 0.3327, 0.6686, 0.9998], ["Ga", 0.3356, 0.169, 0.9996], ["Ga", 0.5013, 0.5018, 0.0037], ["Ga", 0.6638, 0.8349, 0.9993], ["Ga", 0.5001, 0.0044, 0.9991], ["Ga", 0.6675, 0.3397, 0.9993], ["Ga", 0.8339, 0.6695, 0.0011], ["Ga", 0.8342, 0.1692, 0.0066], ["N", 0.1675, 0.6697, 0.013], ["N", 0.3352, 0.0028, 0.0136], ["N", 0.1685, 0.1717, 0.0123], ["N", 0.3312, 0.5005, 0.0136], ["N", 0.499, 0.8381, 0.0129], ["N", 0.5004, 0.334, 0.0141], ["N", 0.6687, 0.6726, 0.0143], ["N", 0.8348, 0.0008, 0.0119], ["N", 0.6683, 0.172, 0.0132], ["N", 0.8348, 0.5015, 0.0134], ["N", 0.0006, 0.8357, 0.0133], ["N", 0.0021, 0.3365, 0.0129], ["Ga", 0.1673, 0.6677, 0.0535], ["Ga", 0.3335, 0.0003, 0.0536], ["Ga", 0.1674, 0.1678, 0.0529], ["Ga", 0.3323, 0.4997, 0.0538], ["Ga", 0.4995, 0.8339, 0.0533], ["Ga", 0.4997, 0.3326, 0.0541], ["Ga", 0.6676, 0.6679, 0.0542], ["Ga", 0.8337, 0.998, 0.0538], ["Ga", 0.6649, 0.1672, 0.0542], ["Ga", 0.8335, 0.4998, 0.0536], ["Ga", 0.0005, 0.8336, 0.0535], ["Ga", 0.0026, 0.3356, 0.0541], ["N", 0.0, 0.5, 0.067], ["N", 0.1667, 0.8333, 0.067], ["N", 0.0, 0.0, 0.067], ["N", 0.1667, 0.3333, 0.067], ["N", 0.3333, 0.6667, 0.067], ["N", 0.3333, 0.1667, 0.067], ["N", 0.5, 0.5, 0.067], ["N", 0.6667, 0.8333, 0.067], ["N", 0.5, 0.0, 0.067], ["N", 0.6667, 0.3333, 0.067], ["N", 0.8333, 0.6667, 0.067], ["N", 0.8333, 0.1667, 0.067], ["Ga", 0.0, 0.5, 0.1074], ["Ga", 0.1667, 0.8333, 0.1074], ["Ga", 0.0, 0.0, 0.1074], ["Ga", 0.1667, 0.3333, 0.1074], ["Ga", 0.3333, 0.6667, 0.1074], ["Ga", 0.3333, 0.1667, 0.1074], ["Ga", 0.5, 0.5, 0.1074], ["Ga", 0.6667, 0.8333, 0.1074], ["Ga", 0.5, 0.0, 0.1074], ["Ga", 0.6667, 0.3333, 0.1074], ["Ga", 0.8333, 0.6667, 0.1074], ["Ga", 0.8333, 0.1667, 0.1074], ["N", 0.1667, 0.6667, 0.1207], ["N", 0.3333, 1.0, 0.1207], ["N", 0.1667, 0.1667, 0.1207], ["N", 0.3333, 0.5, 0.1207], ["N", 0.5, 0.8333, 0.1207], ["N", 0.5, 0.3333, 0.1207], ["N", 0.6667, 0.6667, 0.1207], ["N", 0.8333, 1.0, 0.1207], ["N", 0.6667, 0.1667, 0.1207], ["N", 0.8333, 0.5, 0.1207], ["N", 0.0, 0.8333, 0.1207], ["N", 1.0, 0.3333, 0.1207], ["Ga", 0.1667, 0.6667, 0.1612], ["Ga", 0.3333, 1.0, 0.1612], ["Ga", 0.1667, 0.1667, 0.1612], ["Ga", 0.3333, 0.5, 0.1612], ["Ga", 0.5, 0.8333, 0.1612], ["Ga", 0.5, 0.3333, 0.1612], ["Ga", 0.6667, 0.6667, 0.1612], ["Ga", 0.8333, 1.0, 0.1612], ["Ga", 0.6667, 0.1667, 0.1612], ["Ga", 0.8333, 0.5, 0.1612], ["Ga", 0.0, 0.8333, 0.1612], ["Ga", 1.0, 0.3333, 0.1612], ["N", 0.0, 0.5, 0.1744], ["N", 0.1667, 0.8333, 0.1744], ["N", 0.0, 0.0, 0.1744], ["N", 0.1667, 0.3333, 0.1744], ["N", 0.3333, 0.6667, 0.1744], ["N", 0.3333, 0.1667, 0.1744], ["N", 0.5, 0.5, 0.1744], ["N", 0.6667, 0.8333, 0.1744], ["N", 0.5, 0.0, 0.1744], ["N", 0.6667, 0.3333, 0.1744], ["N", 0.8333, 0.6667, 0.1744], ["N", 0.8333, 0.1667, 0.1744], ["Ga", 0.0, 0.5, 0.2149], ["Ga", 0.1667, 0.8333, 0.2149], ["Ga", 0.0, 0.0, 0.2149], ["Ga", 0.1667, 0.3333, 0.2149], ["Ga", 0.3333, 0.6667, 0.2149], ["Ga", 0.3333, 0.1667, 0.2149], ["Ga", 0.5, 0.5, 0.2149], ["Ga", 0.6667, 0.8333, 0.2149], ["Ga", 0.5, 0.0, 0.2149], ["Ga", 0.6667, 0.3333, 0.2149], ["Ga", 0.8333, 0.6667, 0.2149], ["Ga", 0.8333, 0.1667, 0.2149], ["N", 0.1667, 0.6667, 0.2281], ["N", 0.3333, 1.0, 0.2281], ["N", 0.1667, 0.1667, 0.2281], ["N", 0.3333, 0.5, 0.2281], ["N", 0.5, 0.8333, 0.2281], ["N", 0.5, 0.3333, 0.2281], ["N", 0.6667, 0.6667, 0.2281], ["N", 0.8333, 1.0, 0.2281], ["N", 0.6667, 0.1667, 0.2281], ["N", 0.8333, 0.5, 0.2281], ["N", 0.0, 0.8333, 0.2281], ["N", 1.0, 0.3333, 0.2281], ["H", 0.3333, 1.0, 0.2492], ["H", 0.1667, 0.1667, 0.2492], ["H", 0.3333, 0.5, 0.2492], ["H", 0.5, 0.8333, 0.2492], ["H", 0.6667, 0.6667, 0.2492], ["H", 0.6667, 0.1667, 0.2492], ["H", 0.8333, 0.5, 0.2492], ["H", 0.0, 0.8333, 0.2492], ["H", 1.0, 0.3333, 0.2492], ["O", 0.6467, 0.3502, 0.9615], ["O", 0.2079, 0.9042, 0.7498], ["O", 0.1869, 0.623, 0.9105], ["Nb", 0.3777, 0.4751, 0.7386], ["Pr", 0.1249, 0.6393, 0.757], ["Pr", 0.6692, 0.5064, 0.6517], ["O", 0.6738, 0.3554, 0.6192], ["O", 0.9106, 0.6682, 0.7627], ["Nb", 0.7933, 0.3654, 0.8876], ["Nb", 0.6212, 0.0902, 0.8438], ["Pr", 0.621, 0.1539, 0.649], ["O", 0.1966, 0.3872, 0.7254], ["O", 0.3385, 0.6444, 0.9621], ["O", 0.6189, 0.2321, 0.8135], ["O", 0.4792, 0.4857, 0.6184], ["O", 0.4156, 0.9529, 0.8046], ["O", 0.503, 0.45, 0.822], ["O", 0.6711, 0.8356, 0.6178], ["O", 0.1786, 0.0988, 0.7171], ["Nb", 0.0081, 0.0587, 0.6882], ["Nb", 0.3653, 0.7981, 0.8241], ["O", 0.504, 0.361, 0.9202], ["O", 0.4195, 0.4274, 0.6706], ["Nb", 0.0061, 0.2374, 0.8677], ["Nb", 0.8122, 0.7206, 0.7418], ["Nb", 0.7904, 0.9809, 0.6421], ["O", 0.3552, 0.0394, 0.6996], ["O", 0.6307, 0.8207, 0.9618], ["O", 0.4709, 0.114, 0.8574], ["O", 0.9849, 0.479, 0.8667], ["O", 0.1672, 0.3671, 0.8879], ["O", 0.3748, 0.5292, 0.916], ["Nb", 0.4954, 0.2929, 0.8329], ["Pr", 0.227, 0.0248, 0.8717], ["Nb", 0.5068, 0.1712, 0.9376], ["O", 0.1833, 0.3735, 0.6187], ["O", 0.6973, 0.0588, 0.8114], ["O", 0.7666, 0.5675, 0.7139], ["Nb", 0.362, 0.2254, 0.6926], ["Nb", 0.6961, 0.5262, 0.9368], ["O", 0.5283, 0.0538, 0.9622], ["O", 0.031, 0.0062, 0.9613], ["O", 0.1766, 0.8586, 0.9623], ["O", 0.8249, 0.6794, 0.6188], ["O", 0.0962, 0.4246, 0.7731], ["O", 0.8156, 0.2124, 0.7617], ["O", 0.3695, 0.643, 0.7522], ["O", 0.2243, 0.7943, 0.8555], ["O", 0.0165, 0.5045, 0.9619], ["Nb", 0.1722, 0.9116, 0.712], ["O", 0.0852, 0.8959, 0.9079], ["O", 0.3267, 0.1671, 0.8158], ["O", 0.1232, 0.8159, 0.6189], ["O", 0.3435, 0.1567, 0.9618], ["O", 0.6818, 0.3777, 0.8622], ["O", 0.4298, 0.3363, 0.7245], ["Nb", 0.563, 0.7706, 0.7675], ["O", 0.4863, 0.7301, 0.8033], ["O", 0.8022, 0.3897, 0.6756], ["O", 0.2152, 0.6604, 0.8039], ["O", 0.5219, 0.1715, 0.7618], ["O", 0.583, 0.6362, 0.7388], ["O", 0.96, 0.1446, 0.662], ["O", 0.8201, 0.5146, 0.9116], ["Nb", 0.1641, 0.9894, 0.9398], ["O", 0.215, 0.1783, 0.9151], ["O", 0.9749, 0.9681, 0.6192], ["O", 0.8597, 0.8863, 0.6681], ["Pr", 0.297, 0.1391, 0.7672], ["O", 0.3196, 0.2003, 0.6183], ["O", 0.3571, 0.0498, 0.9155], ["O", 0.8158, 0.6427, 0.9638], ["O", 0.1032, 0.9325, 0.6732], ["O", 0.9493, 0.8635, 0.7208], ["Nb", 0.64, 0.1222, 0.7781], ["O", 0.0748, 0.1723, 0.7689], ["O", 0.5785, 0.9405, 0.759], ["O", 0.3571, 0.3934, 0.7719], ["O", 0.6675, 0.9822, 0.6657], ["O", 0.5133, 0.2636, 0.671], ["O", 0.3722, 0.2905, 0.8674], ["O", 0.1017, 0.7149, 0.7078], ["Nb", 0.904, 0.5321, 0.699], ["O", 0.1494, 0.349, 0.9597], ["O", 0.5219, 0.9007, 0.8522], ["O", 0.5179, 0.5197, 0.9654], ["Nb", 0.1026, 0.4547, 0.9355], ["O", 0.9203, 0.6596, 0.6655], ["O", 0.6506, 0.6509, 0.921], ["Nb", 0.9914, 0.8214, 0.642], ["Nb", 0.3116, 0.341, 0.6378], ["O", 0.2998, 0.6005, 0.8515], ["O", 0.6562, 0.2247, 0.9113], ["Nb", 0.1699, 0.6175, 0.8724], ["O", 0.2049, 0.2, 0.6697], ["O", 0.4761, 0.0072, 0.6181], ["O", 0.7937, 0.1911, 0.8664], ["O", 0.9499, 0.3379, 0.9144], ["O", 0.8054, 0.1349, 0.6185], ["O", 0.9491, 0.1309, 0.717], ["O", 0.0255, 0.0875, 0.8691], ["Nb", 0.0108, 0.2643, 0.7495], ["Nb", 0.3392, 0.3478, 0.9016], ["O", 0.0645, 0.2997, 0.8332], ["Pr", 0.2609, 0.4562, 0.8098], ["Nb", 0.4994, 0.6513, 0.9447], ["O", 0.7536, 0.8162, 0.7691], ["O", 0.964, 0.456, 0.7264]]}, "structure_after_r2scan": {"lattice_angstrom": [[9.567, 5.524, 0.0], [-9.567, 5.524, 0.0], [0.0, 0.0, 48.343]], "sites_fractional": [["Ga", 0.996, 0.4984, 0.5748], ["Ga", 0.1642, 0.8367, 0.5815], ["Ga", 0.9967, 0.9959, 0.5814], ["Ga", 0.1654, 0.3338, 0.5812], ["Ga", 0.3362, 0.6672, 0.5744], ["Ga", 0.3324, 0.1675, 0.5808], ["Ga", 0.5024, 0.4985, 0.5808], ["Ga", 0.6674, 0.8318, 0.5805], ["Ga", 0.4974, 0.0025, 0.5826], ["Ga", 0.6656, 0.3318, 0.5823], ["Ga", 0.832, 0.6702, 0.5814], ["Ga", 0.8259, 0.1592, 0.5815], ["N", 0.1667, 0.6671, 0.568], ["N", 0.3289, 0.9996, 0.5675], ["N", 0.1629, 0.1668, 0.5678], ["N", 0.3336, 0.4991, 0.5669], ["N", 0.5004, 0.8354, 0.5673], ["N", 0.5003, 0.3321, 0.5671], ["N", 0.6644, 0.6644, 0.5669], ["N", 0.833, 0.9988, 0.5666], ["N", 0.6659, 0.1672, 0.5672], ["N", 0.8322, 0.5022, 0.5673], ["N", 0.9986, 0.8319, 0.5665], ["N", 0.9972, 0.3311, 0.5682], ["Ga", 0.1666, 0.6685, 0.5259], ["Ga", 0.3332, 0.0006, 0.5274], ["Ga", 0.1658, 0.1656, 0.5274], ["Ga", 0.334, 0.4983, 0.5263], ["Ga", 0.5027, 0.8364, 0.5266], ["Ga", 0.5002, 0.3327, 0.5272], ["Ga", 0.6665, 0.6665, 0.527], ["Ga", 0.834, 1.0, 0.527], ["Ga", 0.6665, 0.167, 0.5275], ["Ga", 0.8306, 0.5002, 0.5266], ["Ga", 0.9994, 0.8335, 0.5269], ["Ga", 0.9991, 0.3306, 0.5267], ["N", 0.0, 0.5, 0.5134], ["N", 0.1667, 0.8333, 0.5134], ["N", 0.0, 0.0, 0.5134], ["N", 0.1667, 0.3333, 0.5134], ["N", 0.3333, 0.6667, 0.5134], ["N", 0.3333, 0.1667, 0.5134], ["N", 0.5, 0.5, 0.5134], ["N", 0.6667, 0.8333, 0.5134], ["N", 0.5, 0.0, 0.5134], ["N", 0.6667, 0.3333, 0.5134], ["N", 0.8333, 0.6667, 0.5134], ["N", 0.8333, 0.1667, 0.5134], ["Ga", 0.0, 0.5, 0.4729], ["Ga", 0.1667, 0.8333, 0.4729], ["Ga", 0.0, 0.0, 0.4729], ["Ga", 0.1667, 0.3333, 0.4729], ["Ga", 0.3333, 0.6667, 0.4729], ["Ga", 0.3333, 0.1667, 0.4729], ["Ga", 0.5, 0.5, 0.4729], ["Ga", 0.6667, 0.8333, 0.4729], ["Ga", 0.5, 0.0, 0.4729], ["Ga", 0.6667, 0.3333, 0.4729], ["Ga", 0.8333, 0.6667, 0.4729], ["Ga", 0.8333, 0.1667, 0.4729], ["N", 0.1667, 0.6667, 0.4597], ["N", 0.3333, 1.0, 0.4597], ["N", 0.1667, 0.1667, 0.4597], ["N", 0.3333, 0.5, 0.4597], ["N", 0.5, 0.8333, 0.4597], ["N", 0.5, 0.3333, 0.4597], ["N", 0.6667, 0.6667, 0.4597], ["N", 0.8333, 1.0, 0.4597], ["N", 0.6667, 0.1667, 0.4597], ["N", 0.8333, 0.5, 0.4597], ["N", 0.0, 0.8333, 0.4597], ["N", 1.0, 0.3333, 0.4597], ["Ga", 0.1667, 0.6667, 0.4192], ["Ga", 0.3333, 1.0, 0.4192], ["Ga", 0.1667, 0.1667, 0.4192], ["Ga", 0.3333, 0.5, 0.4192], ["Ga", 0.5, 0.8333, 0.4192], ["Ga", 0.5, 0.3333, 0.4192], ["Ga", 0.6667, 0.6667, 0.4192], ["Ga", 0.8333, 1.0, 0.4192], ["Ga", 0.6667, 0.1667, 0.4192], ["Ga", 0.8333, 0.5, 0.4192], ["Ga", 0.0, 0.8333, 0.4192], ["Ga", 1.0, 0.3333, 0.4192], ["N", 0.0, 0.5, 0.406], ["N", 0.1667, 0.8333, 0.406], ["N", 0.0, 0.0, 0.406], ["N", 0.1667, 0.3333, 0.406], ["N", 0.3333, 0.6667, 0.406], ["N", 0.3333, 0.1667, 0.406], ["N", 0.5, 0.5, 0.406], ["N", 0.6667, 0.8333, 0.406], ["N", 0.5, 0.0, 0.406], ["N", 0.6667, 0.3333, 0.406], ["N", 0.8333, 0.6667, 0.406], ["N", 0.8333, 0.1667, 0.406], ["Ga", 0.0, 0.5, 0.3655], ["Ga", 0.1667, 0.8333, 0.3655], ["Ga", 0.0, 0.0, 0.3655], ["Ga", 0.1667, 0.3333, 0.3655], ["Ga", 0.3333, 0.6667, 0.3655], ["Ga", 0.3333, 0.1667, 0.3655], ["Ga", 0.5, 0.5, 0.3655], ["Ga", 0.6667, 0.8333, 0.3655], ["Ga", 0.5, 0.0, 0.3655], ["Ga", 0.6667, 0.3333, 0.3655], ["Ga", 0.8333, 0.6667, 0.3655], ["Ga", 0.8333, 0.1667, 0.3655], ["N", 0.1667, 0.6667, 0.3523], ["N", 0.3333, 1.0, 0.3523], ["N", 0.1667, 0.1667, 0.3523], ["N", 0.3333, 0.5, 0.3523], ["N", 0.5, 0.8333, 0.3523], ["N", 0.5, 0.3333, 0.3523], ["N", 0.6667, 0.6667, 0.3523], ["N", 0.8333, 1.0, 0.3523], ["N", 0.6667, 0.1667, 0.3523], ["N", 0.8333, 0.5, 0.3523], ["N", 0.0, 0.8333, 0.3523], ["N", 1.0, 0.3333, 0.3523], ["H", 0.3333, 1.0, 0.3312], ["H", 0.1667, 0.1667, 0.3312], ["H", 0.3333, 0.5, 0.3312], ["H", 0.5, 0.8333, 0.3312], ["H", 0.6667, 0.6667, 0.3312], ["H", 0.6667, 0.1667, 0.3312], ["H", 0.8333, 0.5, 0.3312], ["H", 0.0, 0.8333, 0.3312], ["H", 1.0, 0.3333, 0.3312], ["Ga", 0.0038, 0.5037, 0.0], ["Ga", 0.1697, 0.8336, 0.0002], ["Ga", 0.0063, 0.9991, 0.998], ["Ga", 0.1686, 0.3329, 0.9989], ["Ga", 0.3329, 0.6653, 0.9992], ["Ga", 0.3362, 0.1652, 0.9988], ["Ga", 0.5014, 0.4991, 0.0033], ["Ga", 0.663, 0.8304, 0.9993], ["Ga", 0.4999, 0.0014, 0.9993], ["Ga", 0.6679, 0.3366, 0.9992], ["Ga", 0.8334, 0.6657, 0.9995], ["Ga", 0.8348, 0.1676, 0.0059], ["N", 0.1699, 0.6677, 0.0136], ["N", 0.3358, 0.0005, 0.0139], ["N", 0.1691, 0.1673, 0.0124], ["N", 0.3329, 0.499, 0.0137], ["N", 0.4991, 0.8346, 0.0127], ["N", 0.5008, 0.3314, 0.0137], ["N", 0.6694, 0.6692, 0.014], ["N", 0.8352, 0.9983, 0.0113], ["N", 0.6686, 0.1697, 0.0132], ["N", 0.8355, 0.4996, 0.0129], ["N", 0.9997, 0.8312, 0.0129], ["N", 0.0019, 0.3344, 0.0134], ["Ga", 0.1678, 0.6676, 0.0535], ["Ga", 0.3335, 0.0001, 0.0535], ["Ga", 0.1676, 0.167, 0.0528], ["Ga", 0.3327, 0.5, 0.0537], ["Ga", 0.4991, 0.8333, 0.0531], ["Ga", 0.4994, 0.3321, 0.0538], ["Ga", 0.6677, 0.6673, 0.0539], ["Ga", 0.8339, 0.9978, 0.0535], ["Ga", 0.6651, 0.1672, 0.054], ["Ga", 0.8336, 0.5001, 0.0533], ["Ga", 0.0, 0.8327, 0.0532], ["Ga", 0.0021, 0.3354, 0.0541], ["N", 0.0, 0.5, 0.067], ["N", 0.1667, 0.8333, 0.067], ["N", 0.0, 0.0, 0.067], ["N", 0.1667, 0.3333, 0.067], ["N", 0.3333, 0.6667, 0.067], ["N", 0.3333, 0.1667, 0.067], ["N", 0.5, 0.5, 0.067], ["N", 0.6667, 0.8333, 0.067], ["N", 0.5, 0.0, 0.067], ["N", 0.6667, 0.3333, 0.067], ["N", 0.8333, 0.6667, 0.067], ["N", 0.8333, 0.1667, 0.067], ["Ga", 0.0, 0.5, 0.1074], ["Ga", 0.1667, 0.8333, 0.1074], ["Ga", 0.0, 0.0, 0.1074], ["Ga", 0.1667, 0.3333, 0.1074], ["Ga", 0.3333, 0.6667, 0.1074], ["Ga", 0.3333, 0.1667, 0.1074], ["Ga", 0.5, 0.5, 0.1074], ["Ga", 0.6667, 0.8333, 0.1074], ["Ga", 0.5, 0.0, 0.1074], ["Ga", 0.6667, 0.3333, 0.1074], ["Ga", 0.8333, 0.6667, 0.1074], ["Ga", 0.8333, 0.1667, 0.1074], ["N", 0.1667, 0.6667, 0.1207], ["N", 0.3333, 1.0, 0.1207], ["N", 0.1667, 0.1667, 0.1207], ["N", 0.3333, 0.5, 0.1207], ["N", 0.5, 0.8333, 0.1207], ["N", 0.5, 0.3333, 0.1207], ["N", 0.6667, 0.6667, 0.1207], ["N", 0.8333, 1.0, 0.1207], ["N", 0.6667, 0.1667, 0.1207], ["N", 0.8333, 0.5, 0.1207], ["N", 0.0, 0.8333, 0.1207], ["N", 1.0, 0.3333, 0.1207], ["Ga", 0.1667, 0.6667, 0.1612], ["Ga", 0.3333, 1.0, 0.1612], ["Ga", 0.1667, 0.1667, 0.1612], ["Ga", 0.3333, 0.5, 0.1612], ["Ga", 0.5, 0.8333, 0.1612], ["Ga", 0.5, 0.3333, 0.1612], ["Ga", 0.6667, 0.6667, 0.1612], ["Ga", 0.8333, 1.0, 0.1612], ["Ga", 0.6667, 0.1667, 0.1612], ["Ga", 0.8333, 0.5, 0.1612], ["Ga", 0.0, 0.8333, 0.1612], ["Ga", 1.0, 0.3333, 0.1612], ["N", 0.0, 0.5, 0.1744], ["N", 0.1667, 0.8333, 0.1744], ["N", 0.0, 0.0, 0.1744], ["N", 0.1667, 0.3333, 0.1744], ["N", 0.3333, 0.6667, 0.1744], ["N", 0.3333, 0.1667, 0.1744], ["N", 0.5, 0.5, 0.1744], ["N", 0.6667, 0.8333, 0.1744], ["N", 0.5, 0.0, 0.1744], ["N", 0.6667, 0.3333, 0.1744], ["N", 0.8333, 0.6667, 0.1744], ["N", 0.8333, 0.1667, 0.1744], ["Ga", 0.0, 0.5, 0.2149], ["Ga", 0.1667, 0.8333, 0.2149], ["Ga", 0.0, 0.0, 0.2149], ["Ga", 0.1667, 0.3333, 0.2149], ["Ga", 0.3333, 0.6667, 0.2149], ["Ga", 0.3333, 0.1667, 0.2149], ["Ga", 0.5, 0.5, 0.2149], ["Ga", 0.6667, 0.8333, 0.2149], ["Ga", 0.5, 0.0, 0.2149], ["Ga", 0.6667, 0.3333, 0.2149], ["Ga", 0.8333, 0.6667, 0.2149], ["Ga", 0.8333, 0.1667, 0.2149], ["N", 0.1667, 0.6667, 0.2281], ["N", 0.3333, 1.0, 0.2281], ["N", 0.1667, 0.1667, 0.2281], ["N", 0.3333, 0.5, 0.2281], ["N", 0.5, 0.8333, 0.2281], ["N", 0.5, 0.3333, 0.2281], ["N", 0.6667, 0.6667, 0.2281], ["N", 0.8333, 1.0, 0.2281], ["N", 0.6667, 0.1667, 0.2281], ["N", 0.8333, 0.5, 0.2281], ["N", 0.0, 0.8333, 0.2281], ["N", 1.0, 0.3333, 0.2281], ["H", 0.3333, 1.0, 0.2492], ["H", 0.1667, 0.1667, 0.2492], ["H", 0.3333, 0.5, 0.2492], ["H", 0.5, 0.8333, 0.2492], ["H", 0.6667, 0.6667, 0.2492], ["H", 0.6667, 0.1667, 0.2492], ["H", 0.8333, 0.5, 0.2492], ["H", 0.0, 0.8333, 0.2492], ["H", 1.0, 0.3333, 0.2492], ["O", 0.649, 0.3419, 0.9613], ["O", 0.2203, 0.9056, 0.7482], ["O", 0.2117, 0.627, 0.9094], ["Nb", 0.3957, 0.4814, 0.7377], ["Pr", 0.1443, 0.6458, 0.7567], ["Pr", 0.6805, 0.4989, 0.652], ["O", 0.6859, 0.3488, 0.6192], ["O", 0.9301, 0.664, 0.7613], ["Nb", 0.8251, 0.3486, 0.8906], ["Nb", 0.6472, 0.1168, 0.8444], ["Pr", 0.6373, 0.153, 0.6493], ["O", 0.2175, 0.3979, 0.7244], ["O", 0.3335, 0.6343, 0.9614], ["O", 0.6176, 0.2355, 0.8118], ["O", 0.4911, 0.483, 0.6186], ["O", 0.4536, 0.9578, 0.8017], ["O", 0.4856, 0.4323, 0.8232], ["O", 0.6748, 0.8332, 0.6176], ["O", 0.1933, 0.0992, 0.7156], ["Nb", 0.0217, 0.059, 0.6877], ["Nb", 0.3977, 0.8106, 0.8238], ["O", 0.5013, 0.3398, 0.9202], ["O", 0.435, 0.4246, 0.6706], ["Nb", 0.0213, 0.2052, 0.8599], ["Nb", 0.8295, 0.7175, 0.7412], ["Nb", 0.7995, 0.9755, 0.6421], ["O", 0.3661, 0.0374, 0.6977], ["O", 0.6232, 0.7976, 0.9622], ["O", 0.4673, 0.1046, 0.8541], ["O", 0.9998, 0.4857, 0.8679], ["O", 0.1711, 0.3332, 0.8816], ["O", 0.3387, 0.485, 0.9206], ["Nb", 0.4752, 0.2676, 0.8304], ["Pr", 0.2293, 0.0044, 0.8712], ["Nb", 0.5122, 0.1583, 0.9366], ["O", 0.1941, 0.3749, 0.6187], ["O", 0.732, 0.0943, 0.8132], ["O", 0.7824, 0.5629, 0.7132], ["Nb", 0.3776, 0.2277, 0.692], ["Nb", 0.6872, 0.5062, 0.9358], ["O", 0.5305, 0.0427, 0.9625], ["O", 0.0317, 0.9903, 0.961], ["O", 0.1812, 0.8447, 0.9628], ["O", 0.8282, 0.6743, 0.6188], ["O", 0.1116, 0.4305, 0.7723], ["O", 0.8257, 0.2154, 0.761], ["O", 0.39, 0.6478, 0.7529], ["O", 0.2453, 0.8006, 0.8549], ["O", 0.035, 0.5146, 0.9628], ["Nb", 0.1854, 0.9072, 0.7103], ["O", 0.0894, 0.8741, 0.9088], ["O", 0.3163, 0.1499, 0.8117], ["O", 0.1281, 0.8127, 0.6185], ["O", 0.3449, 0.144, 0.9615], ["O", 0.7089, 0.3213, 0.8617], ["O", 0.4416, 0.3337, 0.7244], ["Nb", 0.5864, 0.7731, 0.7676], ["O", 0.5122, 0.7356, 0.804], ["O", 0.8209, 0.3882, 0.6747], ["O", 0.2428, 0.6748, 0.8034], ["O", 0.5294, 0.1659, 0.7604], ["O", 0.6036, 0.6409, 0.7377], ["O", 0.974, 0.1398, 0.6601], ["O", 0.8087, 0.493, 0.9107], ["Nb", 0.1669, 0.9736, 0.94], ["O", 0.208, 0.1546, 0.9146], ["O", 0.9781, 0.9627, 0.6186], ["O", 0.8683, 0.8811, 0.6677], ["Pr", 0.298, 0.1444, 0.763], ["O", 0.3245, 0.1987, 0.6179], ["O", 0.3631, 0.0355, 0.915], ["O", 0.8049, 0.6309, 0.9623], ["O", 0.1138, 0.9312, 0.6721], ["O", 0.9657, 0.8619, 0.72], ["Nb", 0.6481, 0.1249, 0.7781], ["O", 0.0864, 0.1773, 0.7659], ["O", 0.6062, 0.9434, 0.7597], ["O", 0.3728, 0.3974, 0.771], ["O", 0.6806, 0.9807, 0.6664], ["O", 0.5322, 0.2627, 0.6713], ["O", 0.374, 0.2671, 0.8677], ["O", 0.1188, 0.7119, 0.7062], ["Nb", 0.9211, 0.5291, 0.6987], ["O", 0.1474, 0.339, 0.9617], ["O", 0.5493, 0.9219, 0.8517], ["O", 0.5127, 0.507, 0.965], ["Nb", 0.1325, 0.4678, 0.9381], ["O", 0.9297, 0.6558, 0.6649], ["O", 0.6268, 0.6238, 0.9182], ["Nb", 0.9962, 0.8166, 0.6421], ["Nb", 0.3214, 0.3402, 0.6376], ["O", 0.3157, 0.6017, 0.8515], ["O", 0.6722, 0.2096, 0.9139], ["Nb", 0.1866, 0.6229, 0.8717], ["O", 0.2193, 0.2013, 0.6691], ["O", 0.4847, 0.0092, 0.6186], ["O", 0.8292, 0.1797, 0.8686], ["O", 0.9806, 0.3538, 0.9163], ["O", 0.8123, 0.1325, 0.6187], ["O", 0.9679, 0.1396, 0.7149], ["O", 0.045, 0.0557, 0.8599], ["Nb", 0.0203, 0.2737, 0.7485], ["Nb", 0.3293, 0.3226, 0.9011], ["O", 0.0809, 0.2872, 0.8269], ["Pr", 0.2828, 0.4695, 0.8084], ["Nb", 0.4963, 0.6361, 0.9432], ["O", 0.7743, 0.8102, 0.7695], ["O", 0.9834, 0.4535, 0.7259]]}, "definitions": "The barrier for holes is the channel's valence edge less the insulator's, and that for electrons is the insulator's conduction edge less the channel's. By our own rule, the glass's valence edge passes over one filled level for every 20 anions, which in oxides usually puts it 0.2 to 0.7 eV under the highest, and with nitrogen can put it further. Its conduction edge passes over up to as many empty levels that are spread over fewer than ten atoms.", "run_times": ["r²SCAN and HSE06 on the channel's crystal in our DFT code (4 atoms): 11 s on 16 vCPUs (Intel Xeon).", "melt, quench and vibrations of the glass with PET-MAD, 6 runs (99 atoms): 1,086 to 1,488 s each on 4 vCPUs (Intel Xeon).", "r²SCAN relaxation of the glass in our DFT code, 6 runs (99 atoms): 230 to 837 s each on 16 vCPUs (AMD EPYC).", "levels of the glass in our DFT code, once with HSE06 and twice with dielectric-dependent PBE0, 6 runs (99 atoms): 269 to 828 s each on 16 vCPUs (AMD EPYC, Intel Xeon).", "melt and quench of the insulator on the channel with PET-MAD, 10 runs (276 atoms): 1,212 to 19,611 s each on 16 vCPUs (AMD EPYC).", "r²SCAN relaxation of the stack in our DFT code, 10 runs (366 atoms): 498 to 903 s each on 16 vCPUs (AMD EPYC, Intel Xeon)."]}